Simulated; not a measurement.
{"formula": "C3H5KN2O5", "space_group": "Pnnm", "property": "electric field gradients and quadrupole couplings", "method": {"name": "r²SCAN+rVV10", "program": "dft", "known_error": "In our tests on 74 crystals, 83 quadrupole couplings of various elements lay typically 10% from the measured ones, and within 25% four times in five, though small ones can be far off."}, "notes": ["The gradients are for atoms at rest. Vzz is the tensor's principal value of largest size. A coupling is the size of eQVzz/h, for the isotope's tabulated quadrupole moment Q (Stone, IAEA, INDC(NDS)-0833, 2021). A site's number counts its element's sites in the structure's order.", "Our tests had no ²H, and no ¹⁴N in a molecule. Where water or a CH₃, NH₃ or NH₄ group turns, a measured coupling is an average, and can be far smaller.", "The remaining notes are on the crystal's structure and ground state.", "The gap in r²SCAN+rVV10 is typically 20 to 30% too narrow, by our tests."], "caution": "Some of these results are doubtful; see the notes after them.", "values": {"sites": {"K": {"Vzz_1e21_V_per_m2": -1.66, "asymmetry": 0.66, "isotope": "39K", "quadrupole_coupling_size_MHz": 2.43, "highest_NQR_line_MHz": 1.3}, "C1": {"Vzz_1e21_V_per_m2": 3.4, "asymmetry": 0.03}, "C2": {"Vzz_1e21_V_per_m2": 2.62, "asymmetry": 0.72}, "C3": {"Vzz_1e21_V_per_m2": 3.91, "asymmetry": 0.55}, "O1": {"Vzz_1e21_V_per_m2": -13.1, "asymmetry": 0.48, "isotope": "17O", "quadrupole_coupling_size_MHz": 8.12, "highest_NQR_line_MHz": 2.34}, "O2": {"Vzz_1e21_V_per_m2": -12.7, "asymmetry": 0.47, "isotope": "17O", "quadrupole_coupling_size_MHz": 7.84, "highest_NQR_line_MHz": 2.26}, "O3": {"Vzz_1e21_V_per_m2": -14.0, "asymmetry": 0.83, "isotope": "17O", "quadrupole_coupling_size_MHz": 8.65, "highest_NQR_line_MHz": 2.35}, "O4": {"Vzz_1e21_V_per_m2": -12.9, "asymmetry": 0.72, "isotope": "17O", "quadrupole_coupling_size_MHz": 7.99, "highest_NQR_line_MHz": 2.21}, "O5": {"Vzz_1e21_V_per_m2": -15.4, "asymmetry": 0.16, "isotope": "17O", "quadrupole_coupling_size_MHz": 9.51, "highest_NQR_line_MHz": 2.84}, "N1": {"Vzz_1e21_V_per_m2": -6.19, "asymmetry": 0.48, "Vzz_axis": "along c", "isotope": "14N", "quadrupole_coupling_size_MHz": 3.06, "highest_NQR_line_MHz": 2.66}, "N2": {"Vzz_1e21_V_per_m2": -5.7, "asymmetry": 0.64, "Vzz_axis": "along c", "isotope": "14N", "quadrupole_coupling_size_MHz": 2.82, "highest_NQR_line_MHz": 2.57}, "H1": {"Vzz_1e21_V_per_m2": 3.88, "asymmetry": 0.14, "isotope": "2H", "quadrupole_coupling_size_MHz": 0.268, "highest_NQR_line_MHz": 0.211}, "H2": {"Vzz_1e21_V_per_m2": 3.14, "asymmetry": 0.15, "isotope": "2H", "quadrupole_coupling_size_MHz": 0.217, "highest_NQR_line_MHz": 0.171}, "H3": {"Vzz_1e21_V_per_m2": 3.37, "asymmetry": 0.15, "isotope": "2H", "quadrupole_coupling_size_MHz": 0.233, "highest_NQR_line_MHz": 0.183}, "H4": {"Vzz_1e21_V_per_m2": 3.34, "asymmetry": 0.15, "isotope": "2H", "quadrupole_coupling_size_MHz": 0.231, "highest_NQR_line_MHz": 0.182}, "H5": {"Vzz_1e21_V_per_m2": 2.89, "asymmetry": 0.16, "isotope": "2H", "quadrupole_coupling_size_MHz": 0.199, "highest_NQR_line_MHz": 0.158}}}, "structure": {"cell": {"a": 7.669, "b": 12.686, "c": 6.531}, "sites": [["K", "4e", 0, 0, 0.2439], ["C", "4g", 0.1692, 0.2474, 0], ["C", "4g", 0.3637, 0.8584, 0], ["C", "4g", 0.3712, 0.2514, 0], ["O", "4g", 0.0946, 0.3349, 0], ["O", "4g", 0.0991, 0.1584, 0], ["O", "4g", 0.2171, 0.5381, 0], ["O", "4g", 0.3048, 0.9493, 0], ["O", "4g", 0.4446, 0.3375, 0], ["N", "4g", 0.2629, 0.7731, 0], ["N", "4g", 0.4547, 0.1573, 0], ["H", "4g", 0.1111, 0.5799, 0], ["H", "4g", 0.1315, 0.785, 0], ["H", "4g", 0.1795, 0.4642, 0], ["H", "4g", 0.3165, 0.7001, 0], ["H", "4g", 0.3831, 0.0889, 0]], "relaxed_in": "r²SCAN+rVV10", "starting_structure": "a measured one from the Crystallography Open Database"}, "ground_state": {"method": "r²SCAN+rVV10", "program": "dft", "energy_above_hull_meV_per_atom": 56, "magnetic_order": "none"}, "notes_on_the_results": {"notes": ["By Löwdin's projections, N1's p orbital along the axis of Vzz holds 1.64 electrons, and the two across it 1.30 each on average; N2's p orbital along the axis of Vzz holds 1.54 electrons, and the two across it 1.26 each on average. These counts move charge from anions to cations, so they compare only between sites with like neighbours, and to about 0.03 electron. In our tests such counts followed large changes of a gradient, but not always those of about 10%.", "Where the asymmetry is near 1, Vzz's sign and axis say little.", "The remaining notes are on the crystal's structure and ground state.", "Its volume ends 7% smaller than in the measured structure from which it began."]}, "run_times": {"this_property": ["r²SCAN+rVV10 single point with electric field gradients (64 atoms, 72 k-points): 24 s on 16 vCPUs (AMD EPYC).", "r²SCAN+rVV10 single point (64 atoms, 72 k-points): 29 s on 16 vCPUs (AMD EPYC).", "Together these used 14 vCPU-minutes."]}}